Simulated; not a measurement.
{"formula": "C10H12N4O3", "space_group": "P2_1", "property": "Bader charges", "method": {"name": "r²SCAN+rVV10, with Bader's analysis of the density", "program": "our DFT code", "known_error": "In our tests on over 100 crystals, our DFT code's and VASP's mean charges of an element differed by 0.01 e in the median, and by about 0.3 e at most, in perchlorates, where our DFT code's match a calculation with all the electrons."}, "notes": ["Sites are numbered by element in the order of the structure's list, and are given only where an element's atoms differ by 0.05 e or more.", "A Bader charge is not an oxidation state: in a salt it's usually smaller, and in an alloy it also counts how the atoms share the space.", "Our own script averages the atoms' charges, and gives any maximum of the density on a bond between two like atoms of a non-metal or metalloid to those atoms.", "The remaining notes are on the crystal's structure and ground state.", "In a crystal of molecules, the gap in r²SCAN+rVV10 was typically 35 to 45% narrower than by G₀W₀ in our tests."], "structure": {"cell": {"a": 4.86, "b": 12.73, "c": 8.036, "beta": 104.35}, "sites": [["C", "2a", 0.0291, 0, 0.3796], ["C", "2a", 0.044, 0.3957, 0.5489], ["C", "2a", 0.0946, 0.0691, 0.5403], ["C", "2a", 0.0955, 0.4106, 0.1265], ["C", "2a", 0.1525, 0.8956, 0.6327], ["C", "2a", 0.1672, 0.615, 0.4174], ["C", "2a", 0.2166, 0.2408, 0.1368], ["C", "2a", 0.2455, 0.3374, 0.0522], ["C", "2a", 0.4139, 0.3347, 0.9344], ["C", "2a", 0.4802, 0.1575, 0.9871], ["H", "2a", 0.0053, 0.329, 0.625], ["H", "2a", 0.0519, 0.4937, 0.1091], ["H", "2a", 0.1487, 0.5324, 0.7187], ["H", "2a", 0.2443, 0.1318, 0.5336], ["H", "2a", 0.241, 0.7018, 0.2261], ["H", "2a", 0.2661, 0.395, 0.5433], ["H", "2a", 0.2663, 0.669, 0.5222], ["H", "2a", 0.2937, 0.0448, 0.2431], ["H", "2a", 0.3369, 0.8442, 0.6451], ["H", "2a", 0.3215, 0.5528, 0.413], ["H", "2a", 0.4628, 0.4033, 0.8666], ["H", "2a", 0.4256, 0.586, 0.0472], ["O", "2a", 0.0798, 0.6672, 0.2579], ["O", "2a", 0.2416, 0.9984, 0.6755], ["O", "2a", 0.2709, 0.9838, 0.3145], ["N", "2a", -0.0018, 0.3556, 0.242], ["N", "2a", 0.0648, 0.2526, 0.2533], ["N", "2a", 0.3351, 0.15, 0.1045], ["N", "2a", 0.4722, 0.7447, 0.0975]], "relaxed_in": "r²SCAN+rVV10", "starting_structure": "a measured one from the Crystallography Open Database"}, "values": {"mean_charges_e": {"C": 0.58, "H": 0.16, "O": -1.17, "N": -1.05}, "charges_of_unlike_sites_e": {"C1": 0.56, "C2": -0.03, "C3": 0.44, "C4": 0.45, "C5": 0.88, "C6": 0.53, "C7": 1.09, "C8": -0.01, "C9": 0.63, "C10": 1.2, "H1": 0.09, "H2": 0.18, "H3": 0.03, "H4": 0.06, "H5": 0.62, "H6": 0.06, "H7": 0.01, "H8": 0.61, "H9": 0.06, "H10": 0.03, "H11": 0.11, "H12": 0.08, "O1": -1.2, "O2": -1.11, "O3": -1.2, "N1": -0.85, "N2": -0.72, "N3": -1.34, "N4": -1.29}, "mean_basin_volumes_Å3": {"C": 7.6, "H": 5.3, "O": 14.9, "N": 13.7}}, "ground_state": {"method": "r²SCAN+rVV10", "program": "our DFT code", "energy_above_hull_meV_per_atom": 265, "magnetic_order": "none"}, "notes_on_the_results": {"notes": ["The remaining notes are on the crystal's structure and ground state.", "Its volume ends 7% smaller than in the measured structure from which it began. The calculation leaves out thermal and zero-point expansion."]}, "run_times": {"this_property": ["Our DFT code, r²SCAN+rVV10 single point with Bader charges (58 atoms, 105 k-points): 61 s on 16 vCPUs (Intel Xeon)."]}}